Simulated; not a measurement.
{"formula": "TeO2", "space_group": "C2/c", "property": "point defect", "of": {"defect": "Cr on Te's site"}, "method": {"name": "HSE06 supercell at one k-point, with the atoms held where r²SCAN+rVV10 left them after a search in PBEsol, and corrected for its size", "program": "VASP 6.6.1, with our DFT code for the band gap and the permittivities, and pydefect 0.10.1 for the correction", "known_error": "Twelve levels of V to Ni in five semiconductors, none an oxide or halide, lay 0.2 eV too near the valence band on average and up to 0.75."}, "notes": ["Charges from +2 to −4 were calculated, in a supercell of 48 atoms whose images lie 9.5 Å apart. There, at one mean-value k-point, away from Γ, VASP relaxed 43 defect structures with PBEsol, and then, with r²SCAN+rVV10, the best at each charge that the defect held. A relaxation stops, often at its first step in the second functional, once it is predicted to gain under 4 meV more in the first or 8 meV in the second, and that gain is counted. One that runs out of steps may have up to 50 meV left. The size correction (after Kumagai and Oba) uses a static permittivity of 5 to 21 by axis.", "Only the nearest neighbours are listed, so longer bonds may be left out.", "The remaining notes are on the crystal's structure and ground state.", "The gap in r²SCAN+rVV10 is typically 20 to 30% too narrow, by our tests."], "caution": "Some of these results are doubtful; see the notes after them.", "values": {"host_band_gap_eV": 3.77, "stable_charges": [1, 0, -1], "transition_levels": [{"charges": "+1/0", "above_valence_band_eV": 0.27, "below_conduction_band_eV": 3.5}, {"charges": "0/-1", "above_valence_band_eV": 1.29, "below_conduction_band_eV": 2.48}]}, "structure": {"cell": {"a": 7.236, "b": 4.925, "c": 5.256, "beta": 101}, "sites": [["Te", "4e", 0, 0.1785, 0.25], ["O", "8f", 0.1559, 0.0791, 0.6155]], "relaxed_in": "r²SCAN+rVV10", "starting_structure": "a calculated one from the Alexandria database"}, "ground_state": {"method": "r²SCAN+rVV10", "program": "our DFT code", "energy_above_hull_meV_per_atom": 11, "magnetic_order": "none"}, "notes_on_the_results": {"notes": ["VASP then ran HSE06 on seven of the defect's structures and on the perfect cell, with the atoms held. Those are the states that were stable in r²SCAN or might become so, with any other spin that lay lowest in PBEsol but that neither of the two could hold, and the hybrid hasn't tested any other charge. The valence-band top is the perfect cell's highest level, moved by r²SCAN's step from its k-point to the true top, and the gap of 3.8 eV is HSE06's by our DFT code. These values leave out spin–orbit coupling, which narrows the ground state's gap by 0.05 eV.", "As the Fermi level rises through the gap, the defect's charge goes from +1 to 0, then −1. (+1/0) lies 0.27 eV above the valence-band top and 3.50 eV below the conduction-band bottom. (0/−1) lies 1.29 eV above the valence-band top and 2.48 eV below the conduction-band bottom.", "At a charge of +1, with one unpaired electron and 78% of the atoms' spin on one Cr, it has 4 O at 1.61 to 1.97 Å, where Te had 4 O at 1.92 to 2.09 Å, and lies 0.7 Å off the site, and one O atom has moved 0.9 Å towards the defect's site. At a charge of 0, with two unpaired electrons and 88% of the atoms' spin on one Cr, it has 5 O at 1.72 to 2.03 Å, where Te had 4 O at 1.92 to 2.09 Å, and lies 0.6 Å off the site, and one O atom has moved 0.8 Å off its site. At a charge of −1, with three unpaired electrons and 96% of the atoms' spin on one Cr, it has 5 O at 1.85 to 2.23 Å, where Te had 4 O at 1.92 to 2.09 Å, and lies 0.4 Å off the site.", "At a charge of +1, HSE06 leaves a force of 1.5 eV/Å, net of any in the perfect cell, on an atom, so that state might gain up to some tenths of an eV by relaxing.", "Where this defect's charge is −3 or −4, an atom has left its site, or a carrier lies some way off, so the defect has no clear centre. The size correction's point charge is then put at whichever of several places, among the defect's parts, makes the correction largest. One point charge describes so extended a defect only roughly, so those energies and their levels are less sure.", "At a charge of −4 at least one starting structure didn't settle, or rearranged the whole cell, and is left out. Where Cr has a partly filled d or f shell, its levels are less sure, since its structures and spins come from semilocal functionals, and a hybrid too can misplace such a shell.", "HSE06 often makes so wide a gap too narrow, by a few tenths of an eV or, in the widest, by over 2 eV, so levels may lie further from one edge or both than is given, and one just inside the true gap may be missed.", "At one or more charges, the potentials at the distant atoms, on which the correction for the supercell's size is aligned, disagree among themselves. So that correction is unusually uncertain there, and the values that it's likeliest to spoil aren't given.", "The remaining notes are on the crystal's structure and ground state.", "The crystal lies 11 meV per atom above another structure of this formula, a measured one (COD 1530871) in space group P4_32_12, whose strongest bonds, judged by their lengths, form a three-dimensional network."]}, "run_times": {"this_property": ["Our DFT code, r²SCAN single point, 2 runs (6 atoms): 4 s (128 k-points) and 5 s (400 k-points) on 4 vCPUs (AMD EPYC).", "Our DFT code, r²SCAN single point with band energies, 3 runs (6 atoms, 128 k-points): from 5 s (bands at 58 k-points) to 10 s (bands at 180 k-points) on 4 vCPUs (AMD EPYC), summing to 20 s.", "Our DFT code, HSE06 single point with band energies (6 atoms, 75 k-points, bands at 4 k-points): 20 s on 16 vCPUs (AMD EPYC).", "Our DFT code, r²SCAN single point with band energies (6 atoms, 192 k-points, bands at 4 k-points): 8 s on 4 vCPUs (AMD EPYC).", "Our DFT code, r²SCAN DFPT Γ-point phonons, permittivity and Born charges with their ground state (6 atoms, 128 k-points, further k-points of its own for the field's response): 16 s on 16 vCPUs (AMD EPYC).", "pydefect, finite-size charge corrections, 52 runs: 2 to 4 s each on 4 vCPUs, summing to 2.1 min.", "Its runs, timed or not, include those on the perfect crystal, and the semilocal search for the defect's structures."]}}